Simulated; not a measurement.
{"formula": "Ti6Ru5Ga", "space_group": "Immm", "property": "plasma frequency and Fermi velocity", "method": {"name": "r²SCAN", "program": "The DFT code and BoltzTraP2 26.3.1", "known_error": "In our tests on 28 metals, its plasma frequencies missed the measured ones by 13% in the median and were mostly too high, most of all in the magnets Fe and FeSn, at 1.7 and 2.6 times the measured."}, "notes": ["BoltzTraP2 interpolated the bands from 1331 irreducible k-points. The sums over the Fermi surface are at 300 K, without spin–orbit coupling. The plasma frequency is Drude's, unscreened. All electrons are taken to have one mean free path λ, which isn't calculated. Correlations that make electrons heavier are left out."], "structure": {"cell": {"a": 4.342, "b": 6.185, "c": 13.047}, "sites": [["Ti", "4g", 0, 0.2428, 0], ["Ti", "8l", 0, 0.2523, 0.331], ["Ru", "2b", 0, 0.5, 0.5], ["Ru", "4i", 0, 0, 0.1677], ["Ru", "4j", 0.5, 0, 0.3357], ["Ga", "2c", 0.5, 0.5, 0]], "relaxed_in": "r²SCAN", "starting_structure": "a calculated one from the Alexandria database"}, "values": {"plasma_frequency_eV": 2.83, "rms_fermi_velocity_1e5_m_per_s": 3.88, "resistivity_times_mean_free_path_1e-16_ohm_m2": 24.8, "lowest_plasma_frequency_eV": 2.33, "highest_plasma_frequency_eV": 3.1, "resistivity_times_mean_free_path_along_best_axis_1e-16_ohm_m2": 21.1, "resistivity_times_mean_free_path_along_worst_axis_1e-16_ohm_m2": 33.4}, "ground_state": {"method": "r²SCAN", "program": "dft", "energy_above_hull_meV_per_atom": 49, "magnetic_order": "none"}, "notes_on_the_results": {"notes": ["The plasma frequency is 3.10 eV along b, 3.01 along a and 2.33 along c, with a root mean square of 2.83. On their own k-mesh, these sums have 0.30 states per eV and atom at the Fermi level.", "The resistivity times λ is 21.1 × 10⁻¹⁶ Ω m² along b, 22.8 along a and 33.4 along c, with a harmonic mean of 24.8."]}, "run_times": {"this_property": ["r²SCAN single point with band energies, 8 runs (12 atoms, 243 k-points): from 7 s (bands at 77 k-points) to 25 s (bands at 666 k-points) on 16 vCPUs, summing to 2.6 min.", "BoltzTraP2, band interpolation and Boltzmann transport, 4 runs (12 atoms, 6 bands): from 4 s (77 irreducible k-points) to 11 s (1,331 irreducible k-points) on 4 vCPUs (AMD EPYC), summing to 24 s.", "Together these used 44 vCPU-minutes."]}}